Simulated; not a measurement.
{"formula": "TaV2AuN", "space_group": "P4/mmm", "property": "Bader charges", "method": {"name": "r²SCAN, with Bader's analysis of the density", "program": "our DFT code", "known_error": "In our tests on over 100 crystals, our DFT code's and VASP's mean charges of an element differed by 0.01 e in the median, and by about 0.3 e at most, in perchlorates, where our DFT code's match a calculation with all the electrons."}, "notes": ["A Bader charge is not an oxidation state: in a salt it's usually smaller, and in an alloy it also counts how the atoms share the space.", "Our own script averages the atoms' charges, and gives any maximum of the density on a bond between two like atoms of a non-metal or metalloid to those atoms.", "Electrons between the atoms, as in an electride, count as an atom's unless the density has a maximum there.", "The values leave out spin–orbit coupling.", "The remaining notes are on the crystal's structure and ground state.", "r²SCAN can give a metal moments that are too large, or that the real one lacks, and can choose the wrong order."], "caution": "The crystal's structure or ground state is in some doubt; see the notes after the results.", "structure": {"cell": {"a": 4.038, "c": 4.197}, "sites": [["Ta", "1a", 0, 0, 0], ["V", "2e", 0, 0.5, 0.5], ["Au", "1c", 0.5, 0.5, 0], ["N", "1b", 0, 0, 0.5]], "relaxed_in": "r²SCAN", "starting_structure": "a calculated one from the Alexandria database"}, "values": {"mean_charges_e": {"Ta": 1.5, "V": 1.14, "Au": -1.85, "N": -1.92}, "mean_basin_volumes_Å3": {"Ta": 13.5, "V": 10.4, "Au": 24.1, "N": 9.9}}, "ground_state": {"method": "r²SCAN", "program": "our DFT code", "energy_above_hull_meV_per_atom": 20, "magnetic_order": "antiferromagnetic"}, "notes_on_the_results": {"notes": ["The remaining notes are on the crystal's structure and ground state.", "In its magnetic order, a distortion strains the crystal by up to 0.7%, which is averaged out in the structure that is given."]}, "run_times": {"this_property": ["Our DFT code, r²SCAN single point with Bader charges (10 atoms, 648 k-points, spin-polarised): 66 s on 16 vCPUs (Intel Xeon)."]}}